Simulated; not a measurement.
{"formula": "SnO", "space_group": "P4/nmm", "property": "electric field gradients and quadrupole couplings", "method": {"name": "r²SCAN+rVV10", "program": "dft", "known_error": "These runs use's own PAW data, which differ from the ground state's."}, "notes": ["The gradients are for atoms at rest. Vzz is the tensor's principal value of largest size. A coupling is the size of eQVzz/h, for the isotope's tabulated quadrupole moment Q (Stone, IAEA, INDC(NDS)-0833, 2021).", "Spin–orbit coupling is left out, which can move the gradients at and beside Sn. In our tests it moved some heavy elements' by next to nothing, and Bi's in Bi₂Se₃ by over half."], "caution": "Some of these results are doubtful; see the notes after them.", "structure": {"origin_choice": 2, "cell": {"a": 3.794, "c": 4.768}, "sites": [["Sn", "2c", 0.25, 0.25, 0.2403], ["O", "2a", 0.75, 0.25, 0]], "relaxed_in": "r²SCAN+rVV10", "starting_structure": "a measured one from the Crystallography Open Database"}, "values": {"sites": {"Sn": {"Vzz_1e21_V_per_m2": -20.1, "asymmetry": 0.0}, "O": {"Vzz_1e21_V_per_m2": 0.16, "asymmetry": 0.0, "Vzz_axis": "along c", "isotope": "17O", "quadrupole_coupling_size_MHz": 0.098, "highest_NQR_line_MHz": 0.029}}}, "ground_state": {"method": "r²SCAN+rVV10", "program": "dft", "energy_above_hull_meV_per_atom": 39, "magnetic_order": "none"}, "notes_on_the_results": {"notes": ["By Löwdin's projections in the DFT code, O's p orbital along the axis of Vzz holds 1.68 electrons, and the two across it 1.66 each on average. These counts move charge from anions to cations, so they compare only between sites with like neighbours, and to about 0.03 electron. In our tests an imbalance of under 0.2 electron followed the gradient poorly.", "At Sn, a coarser mesh of k-points may change the gradient by up to a quarter, or by 0.04 × 10²¹ V/m² where it is small.", "The remaining notes are on the crystal's structure and ground state.", "Only estimates put some other structures of this formula higher, so one may still be lower. They rest partly on a stored DFT result in the DFT code's r²SCAN+rVV10, and partly on structures that a learned potential relaxed, and DFT didn't.", "The ground state's bands, in r²SCAN+rVV10, touch or overlap only slightly, and that functional can close a real gap."]}, "run_times": {"this_property": ["r²SCAN+rVV10 single point with electric field gradients (4 atoms, 14,112 k-points): 43 s on 4 vCPUs (Intel Xeon).", "r²SCAN+rVV10 single point with electric field gradients on a coarser k-mesh as a check (4 atoms, 5,400 k-points): 12 s on 4 vCPUs (Intel Xeon).", "r²SCAN+rVV10 single point (4 atoms, 588 k-points): 4 s on 4 vCPUs (AMD EPYC).", "Together these used 3.9 vCPU-minutes."]}}